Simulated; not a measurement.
{"formula": "BaCO3", "space_group": "Pnma", "property": "a structure, formation energy and energy above competing phases from up to four learned potentials", "method": {"name": "a look by learned potentials, starting from the crystal as relaxed in r²SCAN", "program": "UPET 0.3.1; MACE 0.3.16; ASE 3.30", "run_in": "the learned potential PET-MAD", "as_run": ["Learned potentials relaxed the crystal again, with its symmetry kept, so the structure and all values here come from their relaxations and not from DFT's. They give no moments and no gap. This is PET-MAD's structure."], "in_general": "Up to four learned potentials, and not DFT, relax the crystal, its elements and its likeliest competing phases: PET-MAD 1.6 and PET-OMATPES, which learned r²SCAN, and PET-OMat and MACE-MPA-0, which learned PBE. The first that suits it gives the values. None has dispersion or tells magnetic orders apart. For nine in ten dense, nonmagnetic crystals, volume was within 1% of r²SCAN's, and energy above competing phases within 25 meV per atom. ASE relaxes each structure, and our own scripts compare their energies. A gas is taken as a solid, with a fixed correction to r²SCAN's gas in the potentials that learned that functional."}, "notes": ["potential | learned from | space group | volume (Å³ per atom) | formation energy (eV per atom) | height above the lowest mixture (meV per atom) | height above the formula's lowest other listed structure (meV per atom)", "Fixed settings of the potentials' relaxations of a crystal and its competing phases, unless a run says otherwise: BFGS moves the atoms and the cell together, in steps of up to 0.15 Å, until the forces are under 0.003 eV/Å or ten energies in a row lie within 0.04 meV per atom. It stops after 300 steps, or fewer in a cell of over 20 atoms, and has then settled only if its energy moved by under 2 meV per atom in the last fifth of those steps."], "structure": {"cell": {"a": 6.396, "b": 5.332, "c": 8.948}, "sites": [["Ba", "4c", 0.2458, 0.25, 0.0838], ["C", "4c", 0.0823, 0.25, 0.7441], ["O", "4c", 0.0892, 0.25, 0.6001], ["O", "8d", 0.0825, 0.0406, 0.8163]], "relaxed_in": "r²SCAN", "starting_structure": "a measured one from the Crystallography Open Database"}, "values": {"volume_in_a_learned_potential_at_its_own_relaxed_structure_in_Å³_per_atom": 15.15, "formation_energy_in_a_learned_potential_at_its_own_relaxed_structures_in_eV_per_atom": -2.469, "energy_above_competing_phases_in_a_learned_potential_at_its_own_relaxed_structures_in_meV_per_atom": -405}, "notes_on_the_results": {"notes": ["Learned potentials relaxed the crystal again, with its symmetry kept, so the structure and all values here come from their relaxations and not from DFT's. They give no moments and no gap. This is PET-MAD's structure.", "Relaxed BaCO₃: space group Pnma, 20 atoms in the primitive cell, 15.15 Å³ per atom, 4.33 g/cm³", "{\"group\": \"Pnma\", \"cell\": {\"a\": 6.353, \"b\": 5.332, \"c\": 8.944}, \"sites\": [[\"Ba\", \"4c\", 0.2455, 0.25, 0.0835], [\"C\", \"4c\", 0.0844, 0.25, 0.7442], [\"O\", \"4c\", 0.0909, 0.25, 0.6001], [\"O\", \"8d\", 0.0848, 0.0407, 0.8164]]}", "Neighbours: Ba has 9 O at 2.74 to 2.86 Å. C has 3 O at 1.29 Å. O1 has 1 C at 1.29 Å and 3 Ba (1 at 2.74 and 2 at 2.86 Å). O2 has 1 C at 1.29 Å and 3 Ba (1 at 2.76, 1 at 2.81 and 1 at 2.83 Å). The shortest Ba–C distance is 3.20 Å.", "PET-MAD | r²SCAN | Pnma | 15.15 | −2.469 | −405 | −15", "PET-OMATPES | r²SCAN | Pnma | 15.23 | −2.433 | −396 | −14", "PET-OMat | PBE | Pnma | 16.01 | −2.265 | −370 | −9", "MACE-MPA-0 | PBE | Pnma | 15.92 | −2.209 | −379 | −11", "Each potential's energies are on its own scale. It relaxed the elements too, and the listed phases that were likeliest to compete: 5 compounds of other formulas and 3 other structures of this formula. In PET-MAD the energy above these competing phases is −405 meV per atom, which is the height above the mixture.", "In each potential, the lowest mixture is 75% Ba₂(CO₂)(CO₃)(C₂O₄) (from the Materials Project, space group P-1), 15% BaO₂ (from the Materials Project, space group I4/mmm) and 10% BaO (from the Materials Project, space group Fm-3m), by atoms. In each potential, the formula's lowest other listed structure is BaCO₃ (from the Materials Project, space group P2_1/m).", "Relaxing the crystal took 19 steps in PET-MAD, 24 steps in PET-OMATPES (from PET-MAD's result), 28 steps in PET-OMat and 28 steps in MACE-MPA-0."]}, "run_times": {"this_calculation": ["The learned potentials MACE-MPA-0, PET-MAD, PET-OMat and PET-OMATPES, relaxation in each, 14 runs: from 22 s (2 atoms) to 2.0 min (30 atoms) on 4 vCPUs, summing to 8.8 min."]}}